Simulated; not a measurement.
{"formula": "V5Mn3", "space_group": "P4/mmm", "property": "Bader charges", "method": {"name": "r²SCAN, with Bader's analysis of the density", "program": "our DFT code", "known_error": "In our tests on over 100 crystals, our DFT code's and VASP's mean charges of an element differed by 0.01 e in the median, and by about 0.3 e at most, in perchlorates, where our DFT code's match a calculation with all the electrons."}, "notes": ["Sites are numbered by element in the order of the structure's list, and are given only where an element's atoms differ by 0.05 e or more.", "A Bader charge is not an oxidation state: in a salt it's usually smaller, and in an alloy it also counts how the atoms share the space.", "Our own script averages the atoms' charges, and gives any maximum of the density on a bond between two like atoms of a non-metal or metalloid to those atoms.", "Electrons between the atoms, as in an electride, count as an atom's unless the density has a maximum there.", "The remaining notes are on the crystal's structure and ground state.", "r²SCAN can give a metal moments that are too large, or that the real one lacks, and can choose the wrong order.", "r²SCAN's large moments on V made several metals' volumes over 5% too large in our tests."], "structure": {"cell": {"a": 2.924, "c": 11.818}, "sites": [["V", "1a", 0, 0, 0], ["V", "2g", 0, 0, 0.2469], ["V", "2h", 0.5, 0.5, 0.378], ["Mn", "1b", 0, 0, 0.5], ["Mn", "2h", 0.5, 0.5, 0.1243]], "relaxed_in": "r²SCAN", "starting_structure": "a calculated one from the Open Quantum Materials Database"}, "values": {"mean_charges_e": {"V": 0.45, "Mn": -0.75}, "charges_of_unlike_sites_e": {"V1": 0.68, "V2": 0.38, "V3": 0.4, "Mn1": -0.78, "Mn2": -0.73}, "mean_basin_volumes_Å3": {"V": 11.5, "Mn": 14.4}}, "ground_state": {"method": "r²SCAN", "program": "our DFT code", "energy_above_hull_meV_per_atom": 13, "magnetic_order": "ferrimagnetic"}, "run_times": {"this_property": ["Our DFT code, r²SCAN single point with Bader charges (8 atoms, 864 k-points, spin-polarised): 2.1 min on 4 vCPUs (AMD EPYC)."]}}